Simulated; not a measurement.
{"formula": "BaTiO3", "space_group": "P6_3/mmc", "property": "Bader charges", "method": {"name": "r²SCAN, with Bader's analysis of the density", "program": "our DFT code", "known_error": "In our tests on over 100 crystals, our DFT code's and VASP's mean charges of an element differed by 0.01 e in the median, and by about 0.3 e at most, in perchlorates, where our DFT code's match a calculation with all the electrons."}, "notes": ["A Bader charge is not an oxidation state: in a salt it's usually smaller, and in an alloy it also counts how the atoms share the space.", "Our own script averages the atoms' charges, and gives any maximum of the density on a bond between two like atoms of a non-metal or metalloid to those atoms.", "The remaining notes are on the crystal's structure and ground state.", "A crystal with this formula and space group has been made, but this one began from another, predicted structure, and needn't have the same arrangement of atoms.", "The crystal lies 33 meV per atom above another structure of this formula, a measured one (COD 9016624) in space group R3m.", "The gap in r²SCAN is typically 20 to 30% too narrow, by our tests."], "values": {"mean_charges_e": {"Ba": 1.61, "Ti": 2.29, "O": -1.3}, "mean_basin_volumes_Å3": {"Ba": 22.0, "Ti": 6.8, "O": 13.1}}, "structure": {"cell": {"a": 5.757, "c": 9.467}, "sites": [["Ba", "2a", 0, 0, 0], ["Ba", "2c", "1/3", "2/3", 0.25], ["Ti", "4f", "1/3", "2/3", 0.6113], ["O", "6g", 0.5, 0, 0], ["O", "6h", 0.8149, 0.6298, 0.25]], "relaxed_in": "r²SCAN", "starting_structure": "a calculated one from the Alexandria database"}, "ground_state": {"method": "r²SCAN", "program": "our DFT code", "energy_above_hull_meV_per_atom": 33, "magnetic_order": "none"}, "run_times": {"this_property": ["Our DFT code, r²SCAN single point with Bader charges (20 atoms, 196 k-points): 24 s on 4 vCPUs (AMD EPYC)."]}}